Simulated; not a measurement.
{"formula": "Ta2O5", "space_group": "Cm", "property": "relaxed structure and formation energy", "method": {"name": "r²SCAN", "program": "dft", "known_error": "On oxides and halides in our tests, it missed measured formation enthalpies by 0.07 eV per atom and volumes by 1% on average. Its competing phases and elements may have used one too. Put on one zero, their energies agreed within 0.13 meV per atom in nine of ten, but about one magnetic run in fifty ended in another state."}, "notes": ["A learned potential took the relaxation's first steps, and DFT finished it. No distortion of lower symmetry was looked for, except any that an order of spins or orbitals brings, so the crystal may be unstable against one.", "The values with spin–orbit coupling rest on a further run, with no atom moved. All the others leave it out.", "The hull is built from a list of measured and predicted phases of these elements, in the same method. Most of those were relaxed by a learned potential and then loosely by DFT, which in a few left the potential's cell as it was.", "In our tests the cohesive energies of 22 transition metals missed by 0.4 eV per atom on average, and a compound carries its elements' errors in proportion.", "A label such as Ta1 counts that element's sites, in the structure's order.", "The formation energy is relative to bcc Ta and O₂ molecules.", "In a wide-gap oxide of Ti, V, Nb, Ta, Mo or W, the gap in r²SCAN is typically 0 to 15% below the measured edge of absorption, by our tests."], "caution": "Some of these results are doubtful; see the notes after them.", "structure": {"cell": {"a": 12.646, "b": 6.989, "c": 7.149, "beta": 121.84}, "sites": [["Ta", "2a", 0, 0, 0], ["Ta", "2a", 0.0483, 0, 0.5536], ["Ta", "2a", 0.4796, 0, 0.4523], ["Ta", "2a", 0.5438, 0, 0.0457], ["Ta", "4b", 0.2739, 0.2641, 0.0405], ["O", "2a", 0.0739, 0, 0.3191], ["O", "2a", 0.3158, 0, 0.161], ["O", "2a", 0.5091, 0, 0.7393], ["O", "2a", 0.5946, 0, 0.3662], ["O", "2a", 0.7285, 0, 0.1449], ["O", "2a", 0.8262, 0, 0.9457], ["O", "2a", 0.9562, 0, 0.7042], ["O", "4b", 0.1249, 0.208, 0.0603], ["O", "4b", 0.165, 0.1949, 0.737], ["O", "4b", 0.4238, 0.2005, 0.9943], ["O", "4b", 0.4255, 0.269, 0.3751]], "relaxed_in": "r²SCAN", "before_relaxation": {"source": "a calculated one from the Materials Project", "space_group": "Cm", "cell": {"a": 12.661, "b": 6.999, "c": 7.162, "beta": 121.89}, "sites": [["Ta", "2a", 0, 0, 0], ["Ta", "2a", 0.0476, 0, 0.5528], ["Ta", "2a", 0.48, 0, 0.4534], ["Ta", "2a", 0.5442, 0, 0.0467], ["Ta", "4b", 0.274, 0.2639, 0.0403], ["O", "2a", 0.0739, 0, 0.3189], ["O", "2a", 0.316, 0, 0.1618], ["O", "2a", 0.5091, 0, 0.7401], ["O", "2a", 0.5951, 0, 0.3667], ["O", "2a", 0.7288, 0, 0.145], ["O", "2a", 0.8262, 0, 0.9456], ["O", "2a", 0.9558, 0, 0.7037], ["O", "4b", 0.1248, 0.2083, 0.0604], ["O", "4b", 0.1646, 0.1951, 0.7366], ["O", "4b", 0.4238, 0.2007, 0.9946], ["O", "4b", 0.4255, 0.2691, 0.3753]]}}, "values": {"formation_energy_eV_per_atom": -3.034, "energy_above_hull_meV_per_atom": 56, "cohesive_energy_eV_per_atom": 7.34, "band_gap_eV": 3.6, "gap_is_direct": false, "least_direct_gap_eV": 3.68, "density_g_per_cm3": 8.2, "volume_Å3_per_atom": 12.78, "magnetic_order": "none", "formation_energy_with_spin_orbit_eV_per_atom": -3.029, "band_gap_with_spin_orbit_eV": 3.56, "least_direct_gap_with_spin_orbit_eV": 3.63, "dimensions_of_bonding": 3, "is_polar": true, "nearest_neighbours_Å": {"Ta–O": 1.85}, "neighbours": {"Ta1": "7 O (5 at 1.88 to 2.02 and 2 at 2.30 Å) [distorted TaO₇ pentagonal bipyramid]", "Ta2": "6 O at 1.87 to 2.13 Å [TaO₆ octahedron, uneven bonds, angles 83 to 100°]", "Ta3": "5 O at 1.85 to 2.02 Å", "Ta4": "7 O at 1.95 to 2.26 Å [distorted TaO₇ pentagonal bipyramid]", "Ta5": "7 O at 1.92 to 2.14 Å", "O1, O4, O7 and O9": "2 Ta at 1.85 to 2.03 Å (123 to 148° apart)", "O2 and O6": "3 Ta at 1.99 to 2.02 Å", "O3": "2 Ta at 1.88 and 1.99 Å (179° apart)", "O5": "3 Ta (2 at 2.01 and 1 at 2.05 Å)", "O8": "3 Ta (1 at 2.00, 1 at 2.02 and 1 at 2.26 Å, the nearest two 142° apart)", "O10": "3 Ta (1 at 1.95, 1 at 2.14 and 1 at 2.30 Å)", "O11": "3 Ta (1 at 1.98, 1 at 2.13 and 1 at 2.14 Å)"}, "shortest_distances_of_other_pairs_Å": {"Ta–Ta": 3.28}, "lowest_mixture_of_other_formulas": [{"formula": "Ta12O29", "space_group": "C2/m", "share_of_atoms": 0.651, "formation_energy_eV_per_atom": -3.042, "structure_is_by_analogy": true}, {"formula": "Ta3O8", "space_group": "Pmma", "share_of_atoms": 0.349, "formation_energy_eV_per_atom": -2.861, "structure_is_from": "the Materials Project"}], "energy_above_that_mixture_meV_per_atom": -56}, "measured": ["Measured on Ta2O5 (phase not stated): band gap 3.9 eV.", "Measured on Ta2O5 (Amm2): band gap 4.0 eV (powder, diffuse reflectance).", "Measured on Ta2O5 (phase not stated): band gap 4.2 eV (300 K).", "Measured on Ta2O5 (phase not stated): band gap 4.0 eV (approximate).", "Measured on Ta2O5 (rhombic): cohesive energy 7.1745 eV per atom (0 K).", "Measured on Ta2O5 (β (orthorhombic)): density 8.18 g/cm³ (296 K).", "Measured on Ta2O5 (phase not stated): density 7.93 g/cm³ (298 K).", "Measured on Ta2O5 (rhombic): density 8.2 g/cm³.", "Measured on Ta2O5 (β): formation enthalpy -489 kcal/mol (powder, 298.15 K, combustion bomb calorimetry).", "Measured on Ta2O5 (Pmmm): volume 12.73 Å³/atom (diffraction)."], "notes_on_the_results": {"notes": ["Through its 5 to 7 O, each Ta shares edges with 0 to 4 Ta, and corners with 4 to 8 Ta.", "The crystal lies 56 meV per atom above another structure of this formula, one built by analogy with a form of Nb₂O₅, in space group C2/c. That structure has a formation energy of −3.090 eV per atom and 12.0 Å³ per atom, and is listed with 14 atoms in its primitive cell. On its own mesh of k-points, that structure's gap is 3.7 eV in r²SCAN.", "Another structure of this formula, one from the Materials Project in space group C2/m, lies 42 meV per atom below the crystal.", "No moments survive from a start with parallel spins.", "The band gap is indirect, from a point near k = (0.71, 0, −0.7) to a point near k = (0, 0.39, 0.49). The least direct gap lies at a point near k = (0.02, 0.41, 0.49). Here k is in the reciprocal axes of the conventional cell."]}, "run_times": {"relaxation_and_ground_state": ["The learned potential PET-MAD, first guess at the structure, which DFT may not use (21 atoms): 13 s on 4 vCPUs (Intel Xeon).", "r²SCAN single point, 2 runs (21 atoms): 13 s (48 k-points, spin-polarised) and 13 s (144 k-points) on 16 vCPUs (AMD EPYC).", "r²SCAN single point (21 atoms, 3×3×3 k-mesh): 12 s on 4 vCPUs (AMD EPYC).", "r²SCAN relaxation (21 atoms, 48 k-points, 7 steps): 13 s on 16 vCPUs (AMD EPYC).", "r²SCAN single point with band energies, 3 runs (21 atoms, 48 k-points): from 9 s (bands at 44 k-points) to 14 s (bands at 63 k-points) on 16 vCPUs (AMD EPYC), summing to 36 s.", "r²SCAN single point with band energies (21 atoms, 48 k-points, bands at 17 k-points): 15 s on 4 vCPUs (AMD EPYC).", "r²SCAN+SOC single point with band energies (21 atoms, 3×3×3 k-mesh, bands at 13 k-points): 19 s on 16 vCPUs (AMD EPYC).", "Together these used 28 vCPU-minutes."]}}